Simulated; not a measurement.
{"formula": "Sc2Cr2Ge2C", "space_group": "I4/mmm", "property": "orbital make-up of the electronic states", "method": {"name": "r²SCAN, with Löwdin's projections of the states", "program": "our DFT code", "known_error": "In our tests on 61 crystals, our DFT code and VASP agreed within 0.05 eV on a centre and 1 point on a share nine times in ten, but another choice of orbitals often changes a share by 10 to 60% of itself, and typically moves a centre by 0.1 eV, or by 0.3 for an early metal's d and 0.7 for a metal's p."}, "notes": ["Our DFT code projects the states on free atoms' orbitals, made orthogonal by Löwdin's method, and our own script averages over energy, so counts and shares are approximate.", "A shell's centre is the mean energy of the middle 80% of its filled states, over all its element's atoms, and its marks are the means around their 10% and 90% points. Its count includes its share of the bonds, so a formally empty shell has one too.", "Energies are from the Fermi level, and states are counted down to −17 eV. A shell may have gaps between its marks, so its centre is a mean and needn't be a level. Weight in a distant band can pull a mark far out, and the centre too.", "Densities of states are of both spins, and are converged to about 5%, except beside narrow peaks and in dips. Those at the Fermi level are averaged over about 0.1 eV, so beside a steep edge they take in its tail.", "The rest of the states lies in shells that aren't named, such as most elements' outer s, or in no orbital, as between the atoms. Most metals' empty p shells aren't projected on, so their neighbours' counts and shares take in part of that weight.", "The d shell of Sc is wide enough to take in part of the neighbours' states, so its weight in the filled states and at the Fermi level can be too high.", "The remaining notes are on the crystal's structure and ground state.", "r²SCAN can give a metal moments that are too large, or that the real one lacks, and can choose the wrong order."], "caution": "The crystal's structure or ground state is in some doubt; see the notes after the results.", "values": {"filled_shells": {"Sc 3d": {"electrons_per_atom": 1.8, "centre_eV": -2.27, "lower_mark_eV": -7.0, "upper_mark_eV": -0.3}, "Cr 3d": {"electrons_per_atom": 5.0, "centre_eV": -2.53, "lower_mark_eV": -5.8, "upper_mark_eV": -0.5}, "Ge 4s": {"electrons_per_atom": 1.4, "centre_eV": -9.05, "lower_mark_eV": -9.6, "upper_mark_eV": -6.4}, "Ge 4p": {"electrons_per_atom": 3.3, "centre_eV": -2.8, "lower_mark_eV": -4.8, "upper_mark_eV": -1.1}, "C 2p": {"electrons_per_atom": 3.4, "centre_eV": -4.1, "lower_mark_eV": -5.7, "upper_mark_eV": -1.7}}, "states_at_the_fermi_level_per_eV_per_atom": 0.57, "mean_states_per_eV_per_atom_in_ranges_from_the_fermi_level": {"−1.5 to 0 eV": 0.49, "−0.3 to 0 eV": 0.58, "0 to 0.3 eV": 0.61, "0 to 1.5 eV": 0.64}, "shares_at_the_fermi_level_percent": {"Cr 3d": 45, "Sc 3d": 34, "Ge 4p": 11, "C 2p": 5, "Ge 4s": 1, "the rest": 5}, "states_at_the_fermi_level_per_eV_per_atom_of_its_element": {"Sc 3d": 0.67, "Cr 3d": 0.9, "Ge 4s": 0.019, "Ge 4p": 0.22, "C 2p": 0.19}}, "structure": {"cell": {"a": 3.978, "c": 13.846}, "sites": [["Sc", "4e", 0, 0, 0.1635], ["Cr", "4c", 0, 0.5, 0], ["Ge", "4e", 0, 0, 0.3682], ["C", "2a", 0, 0, 0]], "relaxed_in": "r²SCAN", "starting_structure": "a calculated one from the Alexandria database"}, "ground_state": {"method": "r²SCAN", "program": "our DFT code", "energy_above_hull_meV_per_atom": 0, "magnetic_order": "antiferromagnetic"}, "notes_on_the_results": {"notes": ["Within 1.5 eV of the Fermi level the density of states, per eV and atom and averaged over about 0.1 eV, is highest (0.81) at +1.05 eV. Within 1.5 eV of the Fermi level it is lowest (0.29) at −0.80 eV.", "The remaining notes are on the crystal's structure and ground state.", "In its magnetic order, a distortion shifts atoms by up to 0.03 Å, which is averaged out in the structure that is given."]}, "run_times": {"this_property": ["Our DFT code, r²SCAN single point with density of states (28 atoms, 5×5×5 k-mesh, 810-point k-mesh for the density of states, spin-polarised): 3.2 min on 16 vCPUs (AMD EPYC)."]}}